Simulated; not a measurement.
{"formula": "CuRuO4", "space_group": "P2_1/c", "property": "relaxed structure and formation energy", "method": {"name": "r²SCAN", "program": "dft", "known_error": "On oxides and halides in our tests, it missed measured formation enthalpies by 0.07 eV per atom and volumes by 1% on average. Its competing phases and elements may have used one too. Put on one zero, their energies agreed within 0.13 meV per atom in nine of ten, but about one magnetic run in fifty ended in another state."}, "notes": ["A learned potential took the relaxation's first steps, and DFT finished it. No distortion of lower symmetry was looked for, except any that an order of spins or orbitals brings, so the crystal may be unstable against one.", "The hull is built from a list of measured and predicted phases of these elements, in the same method. Most of those were relaxed by a learned potential and then loosely by DFT, which in a few left the potential's cell as it was.", "In our tests the cohesive energies of 22 transition metals missed by 0.4 eV per atom on average, and a compound carries its elements' errors in proportion.", "The states at the Fermi level are averaged over about 0.1 eV.", "A label such as O1 counts that element's sites, in the structure's order.", "The formation energy is relative to fcc Cu, hcp Ru and O₂ molecules.", "r²SCAN binds monovalent Cu in oxides too weakly against divalent Cu and the metal, by about 0.1 eV for each Cu atom in our test against measurement. So it makes Cu₂O unstable against CuO and Cu, though the real one is stable.", "Without a U, r²SCAN can turn an insulating oxide or halide with moments into a metal.", "The calculation leaves out spin–orbit coupling, which is strong on Ru, and can change or remove the moments, and with them the order and any gap.", "r²SCAN can give a metal moments that are too large, or that the real one lacks, and can choose the wrong order."], "values": {"formation_energy_eV_per_atom": -0.846, "energy_above_hull_meV_per_atom": 36, "cohesive_energy_eV_per_atom": 4.44, "band_gap_eV": 0.0, "states_at_fermi_level_per_eV_per_atom": 0.55, "unenhanced_sommerfeld_coefficient_mJ_per_K2_per_mol_of_atoms": 1.3, "density_g_per_cm3": 6.26, "volume_Å3_per_atom": 10.11, "magnetic_order": "antiferromagnetic", "kind_of_order_is_decided_in_this_method": true, "net_moment_μB_per_formula_unit": 0.0, "dimensions_of_bonding": 3, "is_polar": false, "nearest_neighbours_Å": {"Ru–O": 1.88, "Cu–O": 1.94}, "neighbours": {"Cu": "6 O (2 at 1.94, 2 at 1.97 and 2 at 2.01 Å) [CuO₆ octahedron, angles 78 to 102°]", "Ru": "6 O (2 at 1.88, 2 at 1.92 and 2 at 1.95 Å) [RuO₆ octahedron, angles 81 to 99°]", "O1": "1 Ru at 1.88 Å and 2 Cu at 1.94 and 2.01 Å", "O2": "2 Ru at 1.92 and 1.95 Å and 1 Cu at 1.97 Å"}, "shortest_distances_of_other_pairs_Å": {"Cu–Ru": 3.0, "Cu–Cu": 3.54, "Ru–Ru": 3.54}, "lowest_mixture_of_other_formulas": [{"formula": "CuRu2O6", "space_group": "P4_2/mnm", "share_of_atoms": 0.75, "formation_energy_eV_per_atom": -1.001, "structure_is_by_analogy": true}, {"formula": "Cu3O4", "space_group": "P2_1/c", "share_of_atoms": 0.194, "formation_energy_eV_per_atom": -0.668, "structure_is_by_analogy": true}, {"formula": "O2", "space_group": "C2/m", "share_of_atoms": 0.056, "formation_energy_eV_per_atom": -0.028, "structure_is_from": "the Materials Project"}], "energy_above_that_mixture_meV_per_atom": 36}, "structure": {"cell": {"a": 5.359, "b": 4.486, "c": 5.472, "beta": 112.73}, "sites": [["Cu", "2a", 0, 0, 0], ["Ru", "2d", 0.5, 0, 0.5], ["O", "4e", 0.1629, 0.194, 0.3581], ["O", "4e", 0.3492, 0.7085, 0.6607]], "relaxed_in": "r²SCAN", "before_relaxation": {"source": "a calculated one from the Alexandria database", "space_group": "P2_1/c", "cell": {"a": 5.425, "b": 4.451, "c": 5.584, "beta": 110.62}, "sites": [["Cu", "2a", 0, 0, 0], ["Ru", "2d", 0.5, 0, 0.5], ["O", "4e", 0.1737, 0.2053, 0.3717], ["O", "4e", 0.3471, 0.7264, 0.677]]}}, "notes_on_the_results": {"notes": ["Another structure of this formula, one from Alexandria in space group Pnc2, lies 1 meV per atom below the crystal, which counts as a tie, and has nearly the same volume."]}, "run_times": {"relaxation_and_ground_state": ["The learned potential PET-MAD, first guess at the structure, which DFT may not use (12 atoms): 22 s on 4 vCPUs (AMD EPYC).", "r²SCAN single point, 3 runs (12 atoms): from 11 s (240 k-points, light settings) to 17 s (72 k-points, spin-polarised) on 4 vCPUs (AMD EPYC), summing to 44 s.", "r²SCAN single point, 31 runs (spin-polarised): from 8 s (12 atoms, 240 k-points, light settings) to 55 s (24 atoms, 120 k-points, light settings) on 16 vCPUs (AMD EPYC), summing to 10 min.", "r²SCAN relaxation, 3 runs (12 atoms, spin-polarised): from 26 s (288 k-points, 7 steps) to 41 s (336 k-points, 9 steps) on 16 vCPUs (AMD EPYC), summing to 95 s.", "r²SCAN single point, 3 runs (12 atoms, spin-polarised, light settings): from 31 s (240 k-points) to 2.0 min (216 k-points) on 16 vCPUs (AMD EPYC), summing to 4.5 min.", "r²SCAN single point with band energies, 2 runs (12 atoms, 720 k-points, bands at 434 k-points, spin-polarised): 60 to 63 s each on 16 vCPUs (AMD EPYC).", "Together these used 5.0 vCPU-hours."]}}